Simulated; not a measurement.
{"formula": "Mg4CdS5", "space_group": "P3m1", "property": "Seebeck coefficient against doping and temperature", "of": {"carriers": "holes"}, "method": {"name": "Boltzmann equation at a constant relaxation time, on HSE06's bands with spin–orbit coupling, as our own script fitted them to its levels and r²SCAN's", "program": "The DFT code and BoltzTraP2 26.3.1", "known_error": "In our only tests with gaps over 1 eV in r²SCAN, on three oxides and TiCoSb, whose gaps reach 2.2 eV, it fell short of all 14 measured coefficients, typically by a third. Our checks add no k-points between the lines that a note describes, so a value can occasionally be off by several times what they show, above all where many bands cross near an edge, as in a supercell."}, "notes": ["Each mass is that of one parabolic band with as many holes and the same conductivity or Seebeck coefficient.", "While one sign of carrier conducts, the coefficient depends on how the relaxation time changes with energy, and not on its length. The second set of values has scattering in proportion to the density of states, which in doped crystals missed measurements by more, nearly always falling short, and sometimes had the wrong sign.", "The highest power factor is sought among the dopings of 10¹⁷ to 10²¹ per cm³ that give the coefficient the carriers' own sign, and leave the Fermi level within 0.5 eV of the gap.", "Doping only moves the Fermi level in the static crystal's bands, which is crude at 10²¹ per cm³. Phonon drag and polarons are left out, and whether the crystal can be so doped or so heated isn't calculated.", "The remaining notes are on the crystal's structure and ground state.", "The gap in r²SCAN is typically 20 to 30% too narrow, by our tests."], "caution": "Some of these results are doubtful; see the notes after them.", "values": {"net_doping_per_cm3": [1e+18, 1e+19, 1e+20, 1e+21], "seebeck_coefficient_microvolt_per_K": {"300 K": [485, 292, 123, 29], "600 K": [578, 381, 191, 54], "900 K": [629, 431, 238, 79]}, "seebeck_coefficient_with_scattering_by_density_of_states_microvolt_per_K": {"300 K": [434, 245, 102, 20], "600 K": [532, 336, 150, 26], "900 K": [578, 381, 188, 35]}, "seebeck_coefficient_by_axis_microvolt_per_K": {"a": {"300 K": [485, 292, 123, 29], "600 K": [578, 381, 191, 53], "900 K": [629, 431, 238, 78]}, "c": {"300 K": [null, null, null, null], "600 K": [null, null, null, null], "900 K": [null, null, null, null]}}, "conductivity_over_relaxation_time_1e18_per_ohm_m_s": {"300 K": [0.022, 0.22, 2.1, 19], "600 K": [0.021, 0.21, 2.1, 18], "900 K": [0.02, 0.2, 2.0, 17]}, "conductivity_over_relaxation_time_by_axis_1e18_per_ohm_m_s": {"a": {"300 K": [0.033, 0.33, 3.2, 28], "600 K": [0.032, 0.32, 3.2, 27], "900 K": [0.031, 0.31, 3.0, 25]}, "c": {"300 K": [null, null, null, null], "600 K": [null, null, null, null], "900 K": [null, null, null, null]}}, "fermi_level_below_the_valence_band_top_eV": {"300 K": [-0.08, -0.02, 0.07, 0.34], "600 K": [-0.22, -0.1, 0.04, 0.34], "900 K": [-0.38, -0.2, 0.0, 0.32]}, "conductivity_mass_in_electron_masses": {"300 K": [1.3, 1.3, 1.3, 1.5], "600 K": [1.3, 1.3, 1.3, 1.6], "900 K": [1.4, 1.4, 1.4, 1.7]}, "seebeck_mass_in_electron_masses": {"300 K": [0.94, 0.96, 1.0, 0.97], "600 K": [0.96, 0.96, 0.96, 0.9], "900 K": [0.95, 0.95, 0.95, 0.91]}, "highest_power_factor_over_relaxation_time_1e10_W_per_m_K2_s": {"300 K": 3.3, "600 K": 8.1, "900 K": 14}, "doping_at_that_power_factor_per_cm3": {"300 K": 8e+19, "600 K": 2e+20, "900 K": 3e+20}, "seebeck_coefficient_at_that_power_factor_microvolt_per_K": {"300 K": 137, "600 K": 143, "900 K": 148}, "gap_of_these_bands_eV": 3.2}, "structure": {"cell": {"a": 4.055, "c": 32.621}, "sites": [["Mg", "1a", 0, 0, 0], ["Mg", "1a", 0, 0, 0.1967], ["Mg", "1a", 0, 0, 0.3936], ["Mg", "1a", 0, 0, 0.5905], ["Mg", "1a", 0, 0, 0.7954], ["Mg", "1b", "1/3", "2/3", 0.0983], ["Mg", "1b", "1/3", "2/3", 0.2952], ["Mg", "1b", "1/3", "2/3", 0.4921], ["Cd", "1b", "1/3", "2/3", 0.6916], ["Cd", "1b", "1/3", "2/3", 0.8963], ["S", "1a", 0, 0, 0.1215], ["S", "1a", 0, 0, 0.3184], ["S", "1a", 0, 0, 0.5153], ["S", "1a", 0, 0, 0.72], ["S", "1a", 0, 0, 0.9246], ["S", "1b", "1/3", "2/3", 0.023], ["S", "1b", "1/3", "2/3", 0.2199], ["S", "1b", "1/3", "2/3", 0.4168], ["S", "1b", "1/3", "2/3", 0.6134], ["S", "1b", "1/3", "2/3", 0.8181]], "relaxed_in": "r²SCAN", "starting_structure": "a calculated one from the Alexandria database"}, "ground_state": {"method": "r²SCAN", "program": "dft", "energy_above_hull_meV_per_atom": 21, "magnetic_order": "none"}, "notes_on_the_results": {"notes": ["The bands are r²SCAN's, corrected by a fit to HSE06's own levels at 34 k-points. Near the edges the fit misses a point that is left out of it by about 1 meV, on average.", "The bands have a gap of 3.20 eV, against a gap of 2.68 eV in r²SCAN with spin–orbit coupling.", "The sums count the calculated bands' states within 1.2 eV of the band edges, with BoltzTraP2's limit on the Fermi function's argument (fd._FD_XMAX) set to 60. For the second set, our script finds the mean squared velocity at each energy in bins of 0.005 meV, on up to eight randomly shifted k-meshes.", "BoltzTraP2 interpolated the bands from 247 k-points that symmetry leaves distinct, and misses further points near the edges by about 1 meV. The crystal's lattice planes lie up to 32.6 Å apart, so each k-point near a band edge was put on a line of 16 across the zone, at right angles to those planes. As a check, the sums were repeated with lines of half as many, and with a Fourier series that is smoother from one line to the next, each time with other random shifts. That changes the given tables of Seebeck coefficients and conductivities by 4% or less, with a coefficient's size taken as at least 86 μV/K and at most 500. Any that it changes by over 5%, or doesn't give, is null, as is an axis's coefficient wherever its conductivity is. So is any mass or power factor that rests on one, or itself changes by over 10%, or whose best doping isn't settled. The values along an axis are null wherever it conducts under 2% as well as the best, since the fit's errors of a few meV can exceed the bands' own dispersion along it.", "The values without an axis are for grains of all orientations side by side. It can conduct under 5% as well along c as it does at best, so the coefficient there is of little use."]}, "run_times": {"this_property": ["r²SCAN+SOC single point with band energies, 4 runs (20 atoms, 36 k-points): from 16 s (bands at 4 k-points) to 49 s (bands at 34 k-points) on 16 vCPUs (AMD EPYC), summing to 2.2 min.", "Gaussian-process model of a hybrid's correction to the bands, 3 runs: 1 to 2 s each on 4 vCPUs (AMD EPYC), summing to 4 s.", "HSE06+SOC single point with band energies, 5 runs (20 atoms, 16 k-points, bands at 6 k-points, light settings): 3.1 to 3.5 min each on 32 vCPUs (AMD EPYC), summing to 17 min.", "r²SCAN+SOC single point with band energies, 3 runs (20 atoms, 36 k-points): from 1.7 min to 3.8 min (both of those: bands at 69 k-points) on 16 vCPUs (Intel Xeon), summing to 9.1 min.", "BoltzTraP2, band interpolation and Boltzmann transport, 3 runs (20 atoms, 44 bands): from 35 s (131 irreducible k-points) to 2.7 min (247 irreducible k-points) on 4 vCPUs (AMD EPYC), summing to 5.7 min.", "Together these used 12 vCPU-hours."]}}